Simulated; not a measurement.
{"formula": "Ti2CrGa", "space_group": "P4/mmm", "property": "Bader charges", "method": {"name": "r²SCAN, with Bader's analysis of the density", "program": "our DFT code", "known_error": "In our tests on over 100 crystals, our DFT code's and VASP's mean charges of an element differed by 0.01 e in the median, and by about 0.3 e at most, in perchlorates, where our DFT code's match a calculation with all the electrons."}, "notes": ["A Bader charge is not an oxidation state: in a salt it's usually smaller, and in an alloy it also counts how the atoms share the space.", "Our own script averages the atoms' charges, and gives any maximum of the density on a bond between two like atoms of a non-metal or metalloid to those atoms.", "Electrons between the atoms, as in an electride, count as an atom's unless the density has a maximum there.", "The remaining notes are on the crystal's structure and ground state.", "r²SCAN puts the magnetic metals Cr, Fe and Co too low in energy beside many of their compounds, so one that has been made can seem unstable, most of all where that element is among its competing phases.", "r²SCAN can give a metal moments that are too large, or that the real one lacks, and can choose the wrong order."], "structure": {"cell": {"a": 3.145, "c": 5.992}, "sites": [["Ti", "2g", 0, 0, 0.2323], ["Cr", "1c", 0.5, 0.5, 0], ["Ga", "1d", 0.5, 0.5, 0.5]], "relaxed_in": "r²SCAN", "starting_structure": "a calculated one from the Alexandria database"}, "values": {"mean_charges_e": {"Ti": 1.04, "Cr": -0.91, "Ga": -1.16}, "mean_basin_volumes_Å3": {"Ti": 11.2, "Cr": 16.9, "Ga": 19.9}}, "ground_state": {"method": "r²SCAN", "program": "our DFT code", "energy_above_hull_meV_per_atom": 66, "magnetic_order": "antiferromagnetic"}, "run_times": {"this_property": ["Our DFT code, r²SCAN single point with Bader charges (8 atoms, 726 k-points, spin-polarised): 55 s on 4 vCPUs (AMD EPYC)."]}}